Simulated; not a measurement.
{"material": "amorphous Dy₀.₈Al₀.₂O₁.₀₉N₀.₂₇ on InGaAs₂", "family": "amorphous insulators on silicon, germanium and other cubic channels", "design": {"channel": "InGaAs2", "host": "Dy", "guest": "Al", "share": 0.2, "nitrogen": 0.2}, "what": "one cell of amorphous Dy₀.₈Al₀.₂O₁.₀₉N₀.₂₇", "formula": "Al9Dy35N12O48", "method": "Quenched from the melt with the learned potential PET-MAD, which also gave the vibrations, and relaxed with its cell in r²SCAN (our DFT code). The gap with vibrations is from one snapshot, so its difference from the gap at rest is noisy. A gap is at Γ. It passes over one filled level for every 20 anions, and up to as many empty ones that are spread over fewer than ten atoms. The optical permittivity is from r²SCAN in VASP.", "check_against_measurements": {"summary": "This method failed its check, against internal photoemission from one group on 12 channels and photoemission from seven groups on silicon. Between channels, a change in the insulator's conduction edge over the channel's valence edge was 0.68 eV off (root mean square), where 0.5 was allowed and predicting no change gives 0.70. A change of insulator was 0.69 eV off for electrons, against 0.64, and 0.87 for holes, against 0.92. Without silica, both were about twice as far off as predicting no change. Against internal photoemission, the conduction edges of insulators other than silica lay 0.5 eV too low on silicon, on average, and 0.5 eV too high on germanium. Barriers for holes were 0.7 eV too high on average, and Al₂O₃'s and HfO₂'s on silicon 0.9 to 2.3 eV too high. Nine of the alloy channels weren't compared, SiGe among them. The channel's gap, which the barrier for electrons subtracts, is unchecked, as are the density, the permittivity and the bonds.", "properties": {}}, "known_limit": "Where our DFT code holds a lanthanide's 4f shell in the core, it uses pslibrary's PAW files with an added f projector. That projector was set by agreement with VASP, so a repeat in VASP isn't wholly independent.", "caveats": ["The learned potential treated Dy as Y. DFT has Dy with its 4f shell in the core, so the edges leave out any 4f levels.", "By our own rule, a cell is partly crystallised if its cations' strongest Bragg peak is over half a perfect crystal's. Glassy ones have 0.15 to 0.4 of it, and some lie between.", "The hybrid's gaps of these glasses can miss those of real films by about 2 eV either way. Silica's is 9.9 eV against a measured 8.9 (Afanas'ev and Stesmans, 2000)."], "quench_ps": 13.8, "partly_crystallised": false, "density_g_cm3": 7.314, "optical_permittivity_zz": 4.055, "gap_ev": {"r2scan": 2.873, "hse06": 3.713, "dielectric_dependent_pbe0": 4.409, "dielectric_dependent_pbe0_with_vibrations": 4.279}, "cations": {"Al": {"anions_around": 4.0, "median_bond_angstrom": 1.82}, "Dy": {"anions_around": 5.829, "median_bond_angstrom": 2.29}}, "largest_force_left_ev_angstrom": 0.049, "structure_from_learned_potential": {"lattice_angstrom": [[11.648, 0.0, 0.0], [0.0, 11.648, 0.0], [0.0, 0.0, 11.648]], "sites_fractional": [["O", 0.0631, 0.7863, 0.1893], ["Al", 0.3654, 0.224, 0.2009], ["Dy", 0.8293, 0.0483, 0.717], ["O", 0.4278, 0.9572, 0.9882], ["Al", 0.3452, 0.9566, 0.2457], ["Dy", 0.2436, 0.093, 0.4432], ["O", 0.8176, 0.2777, 0.3512], ["Al", 0.0748, 0.4083, 0.8127], ["O", 0.5441, 0.828, 0.857], ["O", 0.7845, 0.9435, 0.8819], ["Dy", 0.5047, 0.7819, 0.0504], ["O", 0.3519, 0.7095, 0.9547], ["N", 0.5653, 0.2389, 0.9028], ["O", 0.0317, 0.3233, 0.6923], ["Dy", 0.1883, 0.3891, 0.0718], ["Dy", 0.9709, 0.5733, 0.9697], ["O", 0.3116, 0.1814, 0.5955], ["O", 0.4972, 0.2971, 0.2425], ["Dy", 0.7613, 0.8828, 0.4073], ["O", 0.4124, 0.4751, 0.7793], ["O", 0.2228, 0.4871, 0.5536], ["Dy", 0.5949, 0.0185, 0.9028], ["O", 0.0648, 0.0516, 0.4094], ["Dy", 0.9336, 0.2112, 0.9883], ["N", 0.3848, 0.9561, 0.4005], ["O", 0.3131, 0.711, 0.7093], ["O", 0.0095, 0.1005, 0.8315], ["O", 0.6417, 0.7787, 0.5024], ["O", 0.7372, 0.7177, 0.7717], ["O", 0.1844, 0.8925, 0.9521], ["Dy", 0.2627, 0.5802, 0.8385], ["Dy", 0.029, 0.8981, 0.5485], ["Dy", 0.0413, 0.9689, 0.2246], ["O", 0.6704, 0.4914, 0.3753], ["O", 0.8382, 0.2104, 0.5825], ["N", 0.8219, 0.4586, 0.6214], ["O", 0.1812, 0.9814, 0.6159], ["Dy", 0.5758, 0.7724, 0.6784], ["O", 0.0442, 0.284, 0.1446], ["Dy", 0.5008, 0.4886, 0.2554], ["Dy", 0.3887, 0.2986, 0.8639], ["O", 0.8642, 0.5234, 0.1268], ["O", 0.857, 0.981, 0.5397], ["O", 0.0024, 0.381, 0.9413], ["O", 0.7849, 0.5095, 0.9077], ["Dy", 0.674, 0.4888, 0.7543], ["Al", 0.6542, 0.2269, 0.7749], ["O", 0.4404, 0.4182, 0.438], ["Dy", 0.2972, 0.8168, 0.544], ["Dy", 0.2312, 0.4283, 0.3735], ["Al", 0.7606, 0.4454, 0.0387], ["O", 0.366, 0.8183, 0.1908], ["Dy", 0.0367, 0.5005, 0.5718], ["Dy", 0.0127, 0.6806, 0.346], ["N", 0.6205, 0.9327, 0.2897], ["Dy", 0.7294, 0.6487, 0.1886], ["O", 0.2179, 0.0138, 0.1917], ["O", 0.7937, 0.3026, 0.0733], ["Dy", 0.481, 0.0859, 0.6108], ["Dy", 0.2839, 0.0647, 0.0138], ["N", 0.2946, 0.245, 0.3409], ["N", 0.0561, 0.561, 0.7776], ["O", 0.9497, 0.6785, 0.5448], ["N", 0.7006, 0.7846, 0.0537], ["Dy", 0.749, 0.6098, 0.4924], ["Dy", 0.9213, 0.696, 0.7295], ["O", 0.5888, 0.5907, 0.6278], ["O", 0.9502, 0.024, 0.067], ["Al", 0.5242, 0.0471, 0.3381], ["O", 0.433, 0.9086, 0.6568], ["O", 0.4341, 0.0815, 0.2093], ["Dy", 0.1676, 0.1408, 0.7176], ["Al", 0.76, 0.7915, 0.9086], ["Dy", 0.3502, 0.86, 0.8298], ["Al", 0.4428, 0.2735, 0.3948], ["Dy", 0.4058, 0.53, 0.5919], ["Dy", 0.6078, 0.2528, 0.0864], ["O", 0.305, 0.1179, 0.8332], ["O", 0.6277, 0.4626, 0.1073], ["N", 0.3264, 0.2531, 0.0529], ["Dy", 0.9996, 0.9235, 0.9096], ["Dy", 0.5027, 0.7854, 0.3551], ["O", 0.1368, 0.794, 0.4412], ["N", 0.0404, 0.4862, 0.3684], ["Dy", 0.9255, 0.3841, 0.2475], ["N", 0.8233, 0.7177, 0.3364], ["N", 0.5486, 0.1669, 0.4427], ["O", 0.1537, 0.5801, 0.0193], ["O", 0.8092, 0.2479, 0.8035], ["Al", 0.8751, 0.3186, 0.6811], ["Dy", 0.7601, 0.9535, 0.1378], ["O", 0.9704, 0.8765, 0.7251], ["O", 0.2141, 0.3835, 0.8663], ["O", 0.6133, 0.3269, 0.6677], ["Dy", 0.8969, 0.1296, 0.4238], ["O", 0.8662, 0.9976, 0.2923], ["O", 0.3073, 0.4799, 0.2108], ["Dy", 0.2166, 0.7476, 0.0867], ["Dy", 0.6912, 0.3271, 0.4854], ["O", 0.9139, 0.7472, 0.9219], ["O", 0.6661, 0.0821, 0.0635], ["O", 0.5427, 0.6679, 0.2146], ["O", 0.4035, 0.6833, 0.4757], ["N", 0.6391, 0.0771, 0.7229]]}, "structure_after_r2scan": {"lattice_angstrom": [[11.644, -0.081, -0.128], [-0.081, 11.506, -0.116], [-0.128, -0.116, 11.64]], "sites_fractional": [["O", 0.0525, 0.7715, 0.1768], ["Al", 0.3645, 0.2268, 0.1995], ["Dy", 0.8319, 0.0497, 0.7192], ["O", 0.4309, 0.9574, 0.9893], ["Al", 0.3405, 0.9521, 0.2466], ["Dy", 0.2467, 0.0953, 0.4501], ["O", 0.816, 0.2742, 0.3495], ["Al", 0.075, 0.4095, 0.814], ["O", 0.5397, 0.8302, 0.8542], ["O", 0.7849, 0.9441, 0.8808], ["Dy", 0.5037, 0.7845, 0.049], ["O", 0.3507, 0.7142, 0.9513], ["N", 0.5663, 0.238, 0.9018], ["O", 0.0285, 0.3242, 0.6919], ["Dy", 0.1887, 0.3902, 0.0684], ["Dy", 0.9776, 0.5793, 0.9771], ["O", 0.3115, 0.1844, 0.607], ["O", 0.4985, 0.2968, 0.2437], ["Dy", 0.7593, 0.8881, 0.4099], ["O", 0.4186, 0.4748, 0.7818], ["O", 0.2215, 0.4875, 0.5538], ["Dy", 0.5993, 0.017, 0.9018], ["O", 0.0712, 0.054, 0.4082], ["Dy", 0.9352, 0.2103, 0.9906], ["N", 0.3836, 0.9565, 0.4007], ["O", 0.3246, 0.7063, 0.7026], ["O", 0.0091, 0.1, 0.8355], ["O", 0.6406, 0.7828, 0.5037], ["O", 0.7286, 0.7129, 0.7735], ["O", 0.1845, 0.8911, 0.9432], ["Dy", 0.2669, 0.58, 0.8373], ["Dy", 0.024, 0.8862, 0.5527], ["Dy", 0.038, 0.9556, 0.2318], ["O", 0.6675, 0.4881, 0.379], ["O", 0.8342, 0.2166, 0.5821], ["N", 0.8216, 0.4692, 0.6296], ["O", 0.1781, 0.9747, 0.6206], ["Dy", 0.5686, 0.773, 0.6759], ["O", 0.0459, 0.2846, 0.1437], ["Dy", 0.5018, 0.4903, 0.2584], ["Dy", 0.3886, 0.2946, 0.8616], ["O", 0.8697, 0.5279, 0.1299], ["O", 0.8647, 0.9868, 0.5413], ["O", 0.007, 0.3828, 0.9436], ["O", 0.7881, 0.513, 0.9084], ["Dy", 0.668, 0.4946, 0.756], ["Al", 0.6559, 0.2274, 0.7759], ["O", 0.4362, 0.4228, 0.4369], ["Dy", 0.2952, 0.8159, 0.5379], ["Dy", 0.2302, 0.4281, 0.3719], ["Al", 0.765, 0.4485, 0.0379], ["O", 0.3708, 0.814, 0.1914], ["Dy", 0.0374, 0.5002, 0.5704], ["Dy", 0.0098, 0.6754, 0.3401], ["N", 0.6188, 0.9374, 0.2901], ["Dy", 0.7303, 0.6519, 0.1854], ["O", 0.2117, 0.9846, 0.1782], ["O", 0.797, 0.3053, 0.0739], ["Dy", 0.4831, 0.0899, 0.6116], ["Dy", 0.2863, 0.0608, 0.016], ["N", 0.2938, 0.2424, 0.3397], ["N", 0.0594, 0.564, 0.781], ["O", 0.96, 0.6808, 0.5467], ["N", 0.7011, 0.7879, 0.0526], ["Dy", 0.7447, 0.6118, 0.4944], ["Dy", 0.9139, 0.6835, 0.7315], ["O", 0.5875, 0.5905, 0.6215], ["O", 0.9509, 0.0204, 0.0729], ["Al", 0.5205, 0.0492, 0.3375], ["O", 0.4294, 0.9124, 0.6522], ["O", 0.4239, 0.0793, 0.2077], ["Dy", 0.1662, 0.1363, 0.722], ["Al", 0.76, 0.7908, 0.9084], ["Dy", 0.3492, 0.8651, 0.8252], ["Al", 0.4425, 0.2767, 0.3945], ["Dy", 0.4034, 0.5325, 0.5935], ["Dy", 0.6092, 0.2568, 0.0862], ["O", 0.3051, 0.1065, 0.8346], ["O", 0.634, 0.4655, 0.1092], ["N", 0.3284, 0.254, 0.0499], ["Dy", 0.9985, 0.9218, 0.9111], ["Dy", 0.5023, 0.7864, 0.3532], ["O", 0.1333, 0.801, 0.4258], ["N", 0.0388, 0.4819, 0.3692], ["Dy", 0.9219, 0.3798, 0.2443], ["N", 0.8224, 0.7214, 0.3403], ["N", 0.5459, 0.1702, 0.4441], ["O", 0.1626, 0.5815, 0.0188], ["O", 0.8106, 0.2491, 0.8049], ["Al", 0.8719, 0.3251, 0.685], ["Dy", 0.7613, 0.9583, 0.1416], ["O", 0.9618, 0.8707, 0.7265], ["O", 0.2155, 0.3812, 0.8636], ["O", 0.6146, 0.3251, 0.6682], ["Dy", 0.9067, 0.1345, 0.428], ["O", 0.8671, 0.9998, 0.2983], ["O", 0.308, 0.4756, 0.2117], ["Dy", 0.2166, 0.7578, 0.0832], ["Dy", 0.6926, 0.3225, 0.4852], ["O", 0.9116, 0.7461, 0.9209], ["O", 0.6701, 0.0862, 0.0639], ["O", 0.5462, 0.6686, 0.2136], ["O", 0.4017, 0.6827, 0.4705], ["N", 0.6409, 0.075, 0.7217]]}, "run_times": ["r²SCAN and HSE06 on the channel's crystal in our DFT code (8 atoms): 279 s on 16 vCPUs (AMD EPYC).", "melt, quench and vibrations of the glass with PET-MAD, 6 runs (104 atoms): 2,412 to 2,528 s each on 4 vCPUs (AMD EPYC).", "r²SCAN relaxation of the glass in our DFT code, 6 runs (104 atoms): 136 to 326 s each on 16 vCPUs (AMD EPYC, Intel Xeon).", "levels of the glass in our DFT code, once with HSE06 and twice with dielectric-dependent PBE0, 6 runs (104 atoms): 237 to 625 s each on 16 vCPUs (AMD EPYC, Intel Xeon).", "melt and quench of the insulator on the channel with PET-MAD, 10 runs (241 atoms): 573 to 3,084 s each on 16 vCPUs (AMD EPYC, Intel Xeon).", "r²SCAN relaxation of the stack in our DFT code, 10 runs (241 atoms): 397 to 1,240 s each on 16 vCPUs (AMD EPYC, Intel Xeon)."]}